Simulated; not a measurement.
{"formula": "Eu(TeO3)Br", "space_group": "Pnma", "property": "Bader charges", "method": {"name": "r²SCAN, with Bader's analysis of the density", "program": "our DFT code", "known_error": "In our tests on over 100 crystals, our DFT code's and VASP's mean charges of an element differed by 0.01 e in the median, and by about 0.3 e at most, in perchlorates, where our DFT code's match a calculation with all the electrons."}, "notes": ["Sites are numbered by element in the order of the structure's list, and are given only where an element's atoms differ by 0.05 e or more.", "A Bader charge is not an oxidation state: in a salt it's usually smaller, and in an alloy it also counts how the atoms share the space.", "Our own script averages the atoms' charges, and gives any maximum of the density on a bond between two like atoms of a non-metal or metalloid to those atoms.", "The values leave out spin–orbit coupling.", "The remaining notes are on the crystal's structure and ground state.", "r²SCAN puts Eu's filled 4f levels too high, which narrows the gap of a compound of divalent Eu or closes it, and its volume can be 5% too small. It also binds trivalent Eu too weakly, by about 0.6 eV for each Eu atom beyond its usual error, in our test against measurement.", "Beside the open 4f shell of trivalent Ce, Eu or Yb, the gap in r²SCAN usually opens at the 4f levels, and was 4 to 8 times too narrow in our tests on five oxides.", "r²SCAN can choose the wrong magnetic order, or give one to a crystal that really has none."], "caution": "The crystal's structure or ground state is in some doubt; see the notes after the results.", "structure": {"cell": {"a": 7.566, "b": 7.111, "c": 9.467}, "sites": [["Eu", "4c", 0.1014, 0.25, 0.028], ["Te", "4c", 0.1943, 0.25, 0.6336], ["Br", "4c", 0.4561, 0.25, 0.1785], ["O", "4c", 0.2498, 0.25, 0.8248], ["O", "8d", 0.1417, 0.5686, 0.0707]], "relaxed_in": "r²SCAN", "starting_structure": "a guess, made by putting other elements into another crystal's structure, and relaxing or resizing it with learned potentials"}, "values": {"mean_charges_e": {"Eu": 2.13, "Te": 2.36, "Br": -0.7, "O": -1.26}, "charges_of_unlike_sites_e": {"O1": -1.23, "O2": -1.28}, "mean_basin_volumes_Å3": {"Eu": 15.9, "Te": 21.0, "Br": 39.5, "O": 17.0}}, "ground_state": {"method": "r²SCAN", "program": "our DFT code", "energy_above_hull_meV_per_atom": 0, "magnetic_order": "ferromagnetic", "kind_of_order_is_decided_in_this_method": false}, "notes_on_the_results": {"notes": ["The remaining notes are on the crystal's structure and ground state.", "Its Eu has a moment of about 6 μB, which marks it as trivalent, or nearly so. The real trivalent ion has no moment in its ground state, since its orbital moment, which is left out here, cancels its spin. r²SCAN also puts its one empty majority-spin 4f level at or just above the Fermi level, which closes any real gap or makes it far too narrow.", "The magnetic order is undecided, since an order that lay near or below parallel spins in rougher runs has no final run on this structure.", "A distortion to a lower symmetry strains the crystal by up to 0.4% and shifts atoms by up to 0.04 Å, which is averaged out in the structure that is given."]}, "run_times": {"this_property": ["Our DFT code, r²SCAN single point with Bader charges (48 atoms, 50 k-points, spin-polarised): 8.5 min on 16 vCPUs (Intel Xeon)."]}}